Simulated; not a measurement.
{"material": "amorphous SiO₂/largely crystalline HfO₂ with an oxide layer of 75% Ce and 25% Al", "family": "dipole layers between amorphous silica and largely crystalline hafnia", "design": {"dopant": "Al", "codopant": "Ce", "share": 75}, "added_cations_1e14_per_cm2": {"Al": 1.81, "Ce": 5.44}, "method": "Learned potentials made this structure. NEP89 quenched the two films, and PET-MAD relaxed them, and then, with every mass set to 25 u, melted the middle of the stack at 5000 K, held it at 3200 K for 4.5 ps, cooled it to 1400 K in 9 ps and then to 100 K, and relaxed it. r²SCAN at 500 eV (PAW, Γ point, dipole correction) then relaxed it for up to 12 steps, towards 0.12 eV/Å. Atoms tagged 0 stayed where the potentials put them, and those tagged 2 moved as one body. The undoped stacks' and crystalline oxides' values were calculated beforehand in the DFT code, with the same PAW files. A threshold shift is the vacuum step of a blank, which is the same stack with a layer of HfO₂, less this stack's.", "check_against_measurements": "This method missed its check: for six elements, differences between mean shifts were 0.32 V off, where 0.25 was allowed and predicting no change gives 0.44. That supports a large change's direction, and not its size. The other quantities are unchecked. Measured with Al alone, in other stacks: +40 mV for each 10¹⁴/cm² (Suarez-Segovia et al., IEEE Electron Device Letters), and +0.12 V for 0.56 nm of its oxide (Zheng et al., IEEE Transactions on Electron Devices, 2022). No measured shift was compared for Ce.", "limits": "There is no silicon channel, gate metal or fixed charge, and the layer was put at the interface by hand. The potentials have no explicit long-range electrostatics. PET-MAD's energies favour large dipoles more than r²SCAN's do, so it probably exaggerates differences between layers. The slab's free faces can set its gap. The melt's height is fixed by an assumed volume for each oxide, which the added thickness mostly repeats.", "note": "This is one small glass. Its step scatters from glass to glass by 0.6 to 1.2 V, depending on the layer, so only the mean of many is a prediction. A state's shares are as the DFT code divides it among the atoms, and another division would give other shares.", "zero_of_the_shifts": "The blank only adds HfO₂ to HfO₂, which should shift nothing, yet its vacuum step lies 0.26 ± 0.05 V from that of the stack with no layer, for an unknown cause. So the zero of these shifts is unsure by about that much, and those from the blank were mostly more negative than the measured ones.", "threshold_shift_of_all_cells_V": {"mean": -0.369, "standard_error": 0.062, "cells": 121, "mean_from_the_stack_with_no_layer": -0.102}, "r2SCAN": {"vacuum_step_hafnia_less_silica_eV": -1.526, "slab_gap_eV": 1.362, "highest_filled_state_shares": {"Si": 0.0, "O": 0.92, "Hf": 0.02, "Ce": 0.05, "Al": 0.0}, "lowest_empty_state_shares": {"Si": 0.0, "O": 0.05, "Hf": 0.0, "Ce": 0.95, "Al": 0.0}, "threshold_shift_V": -0.306, "largest_force_left_eV_per_angstrom": 0.095, "dopants": {"Al": {"effective_coordination_number": 3.97, "oxygen_bond_angstrom": 1.755, "share_of_its_oxygens_on_Si": 0.43, "share_of_its_oxygens_on_Hf": 0.29}, "Ce": {"effective_coordination_number": 4.71, "oxygen_bond_angstrom": 2.23, "share_of_its_oxygens_on_Si": 0.27, "share_of_its_oxygens_on_Hf": 0.73}}, "Si_O_Si_bridges": 44, "oxygens_on_one_Si": 9, "O_O_bonds": 0}, "structure_from_the_learned_potentials": {"cell_angstrom": [10.5, 10.5, 30.0], "elements": "Si O O O O Si O Si O O O O O O O O Si O O O O Si Si O Si Si Si Si O O O O O O O O O Si O O O Si Si O O O Si O Si Si Si Si O O Si O O O O O O O Si Si O O Si Si O Si O O Hf O O O Hf O O Hf O Hf Hf Hf O O O Hf Hf Hf O O O O O O O O O O O Hf O Hf Hf O O O Hf Hf O Hf O Hf O O O O O Hf Hf O O O O O Hf O O O O Hf Hf O Hf O O O O O O O Hf Hf Ce O Ce O O O O Ce O Ce O Al Ce O Ce O O O O Al O O O", "tags": "11111001100110100000000001110111011111111100100110011011011010110000000121211111112121121212121212212222112111111121222221222111221221112222122211111111111111111111111", "positions_angstrom": [[1.676, 9.576, 11.603], [9.029, 1.751, 11.854], [8.692, 8.294, 13.223], [2.462, 10.163, 12.876], [4.268, 0.142, 10.766], [8.188, 0.898, 7.123], [1.486, 5.811, 5.474], [4.962, 0.589, 12.192], [1.169, 5.752, 12.382], [5.612, 6.841, 7.47], [10.018, 4.666, 8.733], [7.188, 3.265, 10.775], [10.114, 4.067, 11.214], [2.063, 1.444, 8.094], [8.714, 9.196, 10.654], [3.98, 1.221, 6.145], [5.26, 0.381, 6.716], [0.76, 6.857, 7.789], [5.217, 0.581, 8.316], [10.128, 4.132, 6.227], [8.543, 2.496, 7.449], [6.962, 6.324, 8.269], [1.515, 7.2, 6.383], [6.756, 0.891, 6.311], [4.861, 9.972, 9.425], [5.577, 8.682, 14.176], [10.331, 2.454, 11.188], [8.504, 8.614, 14.814], [9.312, 0.175, 6.148], [5.764, 4.979, 12.109], [8.135, 5.484, 11.866], [5.779, 7.315, 13.248], [3.102, 7.544, 6.597], [0.194, 9.407, 12.221], [4.149, 1.846, 12.796], [0.898, 0.904, 14.888], [6.237, 9.33, 9.984], [2.145, 6.5, 11.317], [1.671, 10.408, 10.236], [10.491, 1.778, 9.683], [6.532, 5.568, 9.632], [7.52, 2.289, 12.07], [1.259, 4.335, 6.187], [4.125, 8.691, 8.732], [1.788, 5.751, 9.941], [7.865, 5.227, 7.403], [2.407, 1.551, 6.464], [9.929, 6.982, 11.271], [9.852, 5.477, 11.992], [0.943, 5.465, 8.61], [9.067, 4.085, 7.482], [7.717, 9.162, 9.413], [4.5, 8.285, 15.349], [0.387, 9.993, 8.013], [9.475, 8.438, 11.835], [5.749, 3.213, 19.615], [1.448, 0.438, 5.768], [1.152, 2.185, 12.065], [7.427, 3.153, 13.45], [7.754, 7.709, 8.702], [3.622, 6.25, 11.888], [8.077, 10.421, 8.468], [6.928, 4.832, 11.002], [4.826, 6.026, 12.896], [0.643, 8.482, 5.83], [5.111, 9.277, 6.391], [0.287, 9.986, 6.39], [4.492, 8.036, 7.275], [2.027, 2.975, 5.73], [0.948, 0.635, 9.014], [1.867, 4.512, 7.69], [4.569, 5.35, 14.316], [8.381, 9.679, 22.988], [1.076, 0.63, 20.048], [4.5, 9.672, 24.474], [1.889, 4.446, 14.737], [9.542, 1.007, 20.234], [3.519, 0.908, 18.861], [8.804, 9.573, 20.798], [5.055, 7.278, 17.158], [5.047, 9.8, 13.168], [4.611, 7.916, 20.371], [0.546, 0.917, 24.085], [10.413, 0.61, 16.669], [7.266, 0.93, 22.704], [0.09, 6.042, 17.232], [1.384, 7.364, 14.657], [5.797, 0.925, 24.098], [9.344, 4.428, 20.353], [3.138, 6.163, 22.994], [3.338, 6.272, 20.908], [1.691, 9.665, 24.512], [9.746, 5.369, 13.666], [4.5, 6.166, 24.475], [8.444, 6.189, 20.959], [1.692, 6.162, 24.512], [1.606, 9.752, 17.109], [6.945, 6.178, 24.526], [1.695, 2.664, 24.511], [5.29, 6.276, 19.281], [4.55, 4.422, 22.51], [0.548, 7.916, 24.089], [4.546, 0.92, 22.513], [0.547, 4.415, 24.088], [7.597, 9.495, 18.821], [0.308, 5.817, 20.053], [4.503, 2.674, 24.467], [6.052, 9.39, 20.211], [1.951, 2.422, 19.337], [9.769, 7.655, 20.399], [8.304, 4.602, 18.659], [2.198, 9.702, 19.093], [3.902, 3.197, 15.937], [3.748, 1.519, 16.841], [9.793, 0.929, 22.501], [3.399, 2.701, 20.869], [9.797, 7.924, 22.505], [4.55, 7.915, 22.516], [9.75, 9.679, 24.459], [5.797, 4.425, 24.1], [8.383, 6.178, 22.994], [3.476, 0.461, 15.251], [7.268, 7.927, 22.708], [6.946, 2.676, 24.52], [6.943, 9.676, 24.517], [3.344, 9.512, 20.837], [4.378, 4.595, 20.214], [8.554, 7.129, 15.48], [2.019, 0.915, 22.697], [9.752, 6.173, 24.467], [8.481, 2.659, 20.959], [8.381, 2.679, 22.989], [3.136, 9.666, 22.995], [0.964, 8.216, 19.52], [8.526, 6.128, 17.269], [6.287, 8.791, 17.581], [9.795, 4.427, 22.504], [2.024, 7.914, 22.704], [7.268, 4.432, 22.709], [2.02, 4.414, 22.698], [2.839, 4.276, 18.941], [9.754, 2.675, 24.461], [5.799, 7.922, 24.102], [3.136, 2.667, 22.99], [7.498, 5.107, 14.306], [5.677, 1.476, 17.37], [7.267, 2.815, 17.617], [1.651, 1.918, 17.42], [6.478, 6.038, 16.684], [6.966, 9.151, 14.842], [3.366, 6.04, 16.782], [2.108, 9.254, 14.946], [8.901, 1.909, 16.844], [1.748, 6.259, 18.38], [3.579, 8.17, 18.578], [0.913, 5.75, 14.177], [2.317, 2.052, 13.808], [0.067, 2.917, 19.654], [5.326, 1.158, 20.232], [7.462, 1.012, 19.329], [8.609, 7.678, 18.716], [9.515, 9.612, 15.574], [2.122, 8.087, 11.171], [3.419, 4.805, 15.519], [6.505, 1.049, 11.981], [8.303, 4.413, 16.005], [9.545, 10.407, 18.445]]}, "structure_after_r2SCAN": {"cell_angstrom": [10.5, 10.5, 30.0], "elements": "Si O O O O Si O Si O O O O O O O O Si O O O O Si Si O Si Si Si Si O O O O O O O O O Si O O O Si Si O O O Si O Si Si Si Si O O Si O O O O O O O Si Si O O Si Si O Si O O Hf O O O Hf O O Hf O Hf Hf Hf O O O Hf Hf Hf O O O O O O O O O O O Hf O Hf Hf O O O Hf Hf O Hf O Hf O O O O O Hf Hf O O O O O Hf O O O O Hf Hf O Hf O O O O O O O Hf Hf Ce O Ce O O O O Ce O Ce O Al Ce O Ce O O O O Al O O O", "tags": "11111001100110100000000001110111011111111100100110011011011010110000000121211111112121121212121212212222112111111121222221222111221221112222122211111111111111111111111", "positions_angstrom": [[1.522, 9.424, 11.592], [8.859, 1.616, 11.745], [8.483, 8.086, 13.236], [2.322, 9.992, 12.863], [4.186, 0.037, 10.774], [8.188, 0.898, 7.123], [1.486, 5.811, 5.474], [4.85, 0.338, 12.251], [0.873, 5.705, 12.341], [5.612, 6.841, 7.47], [10.018, 4.666, 8.733], [6.929, 3.081, 10.737], [9.894, 3.955, 11.168], [2.063, 1.444, 8.094], [8.676, 9.18, 10.689], [3.98, 1.221, 6.145], [5.26, 0.381, 6.716], [0.76, 6.857, 7.789], [5.217, 0.581, 8.316], [10.128, 4.132, 6.227], [8.543, 2.496, 7.449], [6.962, 6.324, 8.269], [1.515, 7.2, 6.383], [6.756, 0.891, 6.311], [4.861, 9.972, 9.425], [5.384, 8.374, 14.214], [10.18, 2.358, 11.156], [8.283, 8.285, 14.843], [9.312, 0.175, 6.148], [5.406, 4.802, 11.916], [7.855, 5.252, 11.929], [5.664, 6.972, 13.351], [3.102, 7.544, 6.597], [0.1, 9.101, 12.316], [4.06, 1.573, 12.924], [0.735, 0.517, 14.944], [6.234, 9.333, 9.979], [1.968, 6.402, 11.362], [1.517, 10.357, 10.294], [10.454, 1.765, 9.644], [6.516, 5.506, 9.6], [7.336, 2.092, 12.002], [1.259, 4.335, 6.187], [4.125, 8.691, 8.732], [1.776, 5.634, 9.971], [7.865, 5.227, 7.403], [2.407, 1.551, 6.464], [9.577, 6.81, 11.218], [9.582, 5.328, 11.978], [0.943, 5.465, 8.61], [9.067, 4.085, 7.482], [7.713, 9.163, 9.412], [4.278, 7.925, 15.342], [0.387, 9.993, 8.013], [9.291, 8.277, 11.858], [5.468, 2.754, 19.749], [1.448, 0.438, 5.768], [0.947, 2.088, 12.111], [7.203, 2.93, 13.394], [7.754, 7.709, 8.702], [3.31, 6.211, 12.225], [8.077, 10.421, 8.468], [6.695, 4.663, 10.953], [4.635, 5.754, 12.953], [0.643, 8.482, 5.83], [5.111, 9.277, 6.391], [0.287, 9.986, 6.39], [4.492, 8.036, 7.275], [2.027, 2.975, 5.73], [0.948, 0.635, 9.014], [1.867, 4.512, 7.69], [4.481, 4.928, 14.323], [8.071, 9.213, 23.018], [0.783, 0.172, 20.068], [4.19, 9.206, 24.504], [1.728, 4.17, 14.561], [9.26, 0.557, 20.271], [3.233, 0.468, 18.897], [8.515, 9.112, 20.817], [4.778, 6.894, 17.16], [4.914, 9.47, 13.143], [4.312, 7.457, 20.412], [0.236, 0.452, 24.115], [10.198, 0.23, 16.701], [6.956, 0.464, 22.735], [-0.158, 5.567, 17.254], [1.171, 7.028, 14.778], [5.488, 0.459, 24.129], [9.058, 3.979, 20.399], [2.828, 5.697, 23.024], [3.025, 5.816, 20.936], [1.381, 9.199, 24.542], [9.53, 5.126, 13.65], [4.19, 5.701, 24.506], [8.155, 5.736, 20.984], [1.383, 5.696, 24.543], [1.386, 9.369, 17.129], [6.636, 5.713, 24.556], [1.385, 2.198, 24.542], [4.975, 5.815, 19.329], [4.24, 3.957, 22.541], [0.238, 7.45, 24.12], [4.236, 0.454, 22.543], [0.237, 3.949, 24.118], [7.332, 9.043, 18.872], [0.027, 5.36, 20.082], [4.193, 2.209, 24.498], [5.748, 8.95, 20.252], [1.658, 1.975, 19.396], [9.502, 7.183, 20.437], [8.047, 4.199, 18.678], [1.915, 9.247, 19.115], [3.504, 2.794, 15.878], [3.44, 1.148, 16.872], [9.483, 0.464, 22.531], [3.086, 2.254, 20.908], [9.488, 7.458, 22.536], [4.24, 7.449, 22.546], [9.44, 9.213, 24.489], [5.487, 3.959, 24.131], [8.073, 5.713, 23.024], [3.325, 0.076, 15.297], [6.958, 7.461, 22.738], [6.636, 2.21, 24.551], [6.633, 9.21, 24.548], [3.035, 9.04, 20.864], [4.073, 4.143, 20.277], [8.325, 6.79, 15.498], [1.71, 0.449, 22.727], [9.442, 5.707, 24.497], [8.171, 2.205, 20.972], [8.072, 2.214, 23.02], [2.826, 9.2, 23.025], [0.678, 7.749, 19.504], [8.285, 5.727, 17.288], [5.983, 8.414, 17.64], [9.485, 3.961, 22.535], [1.714, 7.448, 22.734], [6.958, 3.966, 22.74], [1.71, 3.949, 22.729], [2.56, 3.829, 18.967], [9.444, 2.209, 24.491], [5.489, 7.456, 24.133], [2.826, 2.201, 23.02], [7.288, 4.826, 14.304], [5.355, 1.23, 17.43], [7.068, 2.406, 17.667], [1.373, 1.54, 17.465], [6.244, 5.701, 16.728], [6.753, 8.839, 14.927], [3.137, 5.618, 16.767], [1.886, 8.948, 14.92], [8.71, 1.547, 16.848], [1.498, 5.806, 18.406], [3.296, 7.713, 18.597], [0.707, 5.487, 14.126], [2.152, 1.765, 13.813], [-0.225, 2.463, 19.703], [5.041, 0.704, 20.26], [7.162, 0.562, 19.332], [8.351, 7.238, 18.744], [9.31, 9.255, 15.602], [1.977, 7.968, 11.058], [3.209, 4.448, 15.454], [6.396, 0.794, 12.029], [8.014, 4.048, 16.017], [9.258, 9.998, 18.453]]}, "run_times": ["melt and quench of 2 cells with the learned potential PET-MAD, 64 runs (167 atoms): 2,063 to 5,557 s each on 4 vCPUs (AMD EPYC, Intel Xeon).", "r²SCAN relaxation, 128 runs (167 atoms): 404 to 10,695 s each on 16 vCPUs (AMD EPYC, Intel Xeon).", "HSE06 single point, 3 runs (167 atoms): 471 to 1,102 s each on 16 vCPUs (AMD EPYC, Intel Xeon)."]}